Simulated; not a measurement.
{"subject": "Segregation of F as an interstitial to the coincidence interface of C54 TiSi2(001) with bcc Ta(110)", "series": ["Guests as interstitials at the coincidence interface of C54 TiSi2(001) with bcc Ta(110), in which the guest changes", "F as an interstitial at the interfaces of TiSi2 (C54), in which the other material or the faces that meet changes"], "method": "Plane-wave PAW r²SCAN, at a cutoff of 570 eV, with no spin–orbit coupling, zero-point energy or entropy. The periodic cell has 168 sites and one guest for every 1.18 nm² of the interface, 8.2 Å from its images. Its size is fixed, and its second interface, whose atoms are held, is 13.0 Å away across the TiSi2. The learned potential PET-MAD proposed forms at the interface from 66 starts. r²SCAN relaxed 8 of those forms, mostly the likeliest to be lowest. The perfect crystal, in a cell of 96 sites, was searched likewise. Throughout, the perfect crystal included, the guest is an added atom. It may prefer another sort of site, which isn't compared here. A guest beside a vacancy wasn't tried, and a large one may lie lower there. Nor was it tried on the sites of the Ta or inside that, where it may lie lower. Relaxations ran to 0.015 eV/Å, looser than the program's default, on 3 k-points with a Gaussian smearing of 0.25 eV. Each energy is a single point on 22 k-points, at a smearing of 0.15 eV, with a search for lower electronic states, extrapolated to no smearing. In those the program solves a few k-points and interpolates to the rest, which isn't its default, and the search's trials take a coarser mesh. The other cells' meshes are about as dense. The other methods are such single points on r²SCAN's lowest structures, scaled to their own volume of TiSi2: PBEsol (510 eV, lengths × 0.996) and RPBE (510 eV, lengths × 1.0114). Neighbours are an element's atoms up to 1.25 times as far as its nearest. A segregation energy is a form's energy less that of the guest's lowest form in the perfect crystal, so a negative one means that the interface binds it. Whether the guest would dissolve or precipitate isn't tested.", "known_errors": "In our tests on 6 cases at interfaces, twice the area moved the lowest segregation energy by 0.04 eV on average (8% of the mean size, and at most 0.11 eV), and the change in the work of separation by 0.07 eV on average (8% of the mean size, and at most 0.18 eV). Harder searches on other potentials found a form over 0.05 eV lower, in the bulk or at the interface, in none of 20 random cases, and on the faces in 4 of 20. None of those tests had a compound wire or SiO2. An added guest in a conducting compound has many forms. ", "lab_check": "Too few measurements could be compared to pass or fail our segregation energies at interfaces. Against the only one, a loosely measured enthalpy at Al's interface with Al₂O₃, r²SCAN bound the guest too weakly, by 57% of the measured size.", "clean_interface": {"method": "r²SCAN", "surface_cells_of_wire_and_partner": [6, 15], "angle_between_their_shortest_lattice_vectors_deg": 10.7, "wire_strain_percent": 0, "partner_principal_strains_percent": [1.6, 0.2], "wire_thickness_A": 13.0, "partner_thickness_A": 9.3, "wire_atoms_in_a_full_layer": 18, "wire_atoms_added_at_the_interface": 0, "wires_outer_layers": [{"atoms": 18, "spacing_from_the_partners_first_layer_A": 2.25}], "pairs_across_the_interface": {"Si-Ta": {"shortest_A": 2.52, "within_3.37_A": {"pairs_per_nm2": 28.8, "mean_A": 2.77}}, "Ti-Ta": {"shortest_A": 2.63, "within_3.96_A": {"pairs_per_nm2": 22.9, "mean_A": 3.26}}}, "work_of_separation_J_m2": 3.99, "work_of_adhesion_against_a_perfect_face_J_m2": 3.99, "work_of_parting_one_layer_within_the_wire_J_m2": 2.99, "found_by": "learned potentials' searches over translations and the number of the wire's formula units, with the lowest forms relaxed in r²SCAN. The orientation and termination were chosen, and the interface was kept sharp."}, "doubts": ["Some of these results are doubtful; see the notes after them."], "in_the_perfect_crystal": [{"form": "interstitial", "r²SCAN": {"nearest_site_of_the_clean_cell_A": 1.02, "guest_to_neighbours_A": {"Si": [1.73], "Ti": [1.97, 2.13]}, "guest_Voronoi_volume_A3": 11.0, "largest_move_of_the_host_A": 0.84, "guest_Bader_charge_e": -0.95}}, {"form": "interstitial", "r²SCAN": {"nearest_site_of_the_clean_cell_A": 1.15, "guest_to_neighbours_A": {"Si": [1.77, 2.12], "Ti": [2.27, 2.3]}, "guest_Voronoi_volume_A3": 11.3, "largest_move_of_the_host_A": 0.8, "guest_Bader_charge_e": -0.98, "above_the_lowest_eV": 0.03}}], "at_the_interface": [{"form": "interstitial, 1.3 Å from the plane", "such_places_per_nm2": 0.85, "r²SCAN": {"nearest_site_of_the_clean_cell_A": 1.68, "guest_to_neighbours_A": {"Ti": [2.02, 2.1], "Ta": [2.32], "Si": [2.47, 2.55, 2.61, 3.0, 3.07]}, "guest_Voronoi_volume_A3": 12.4, "largest_move_of_the_host_A": 1.17, "guest_Bader_charge_e": -0.86, "segregation_energy_eV": -1.92}}, {"form": "interstitial, 0.5 Å from the plane", "such_places_per_nm2": 0.85, "r²SCAN": {"nearest_site_of_the_clean_cell_A": 1.28, "guest_to_neighbours_A": {"Ti": [2.12, 2.41], "Ta": [2.15, 2.39], "Si": [2.38, 2.55]}, "guest_Voronoi_volume_A3": 12.7, "largest_move_of_the_host_A": 1.1, "guest_Bader_charge_e": -0.86, "segregation_energy_eV": -1.77}}, {"form": "interstitial, 1.0 Å from the plane", "such_places_per_nm2": 0.85, "r²SCAN": {"nearest_site_of_the_clean_cell_A": 1.61, "guest_to_neighbours_A": {"Si": [1.93], "Ti": [2.05], "Ta": [2.18]}, "guest_Voronoi_volume_A3": 12.6, "largest_move_of_the_host_A": 0.94, "guest_Bader_charge_e": -0.92, "segregation_energy_eV": -1.73}}, {"form": "interstitial, 0.3 Å from the plane, towards the Ta", "such_places_per_nm2": 0.85, "r²SCAN": {"nearest_site_of_the_clean_cell_A": 1.87, "guest_to_neighbours_A": {"Ti": [2.03], "Ta": [2.09, 2.15, 2.2], "Si": [2.56, 2.7, 2.87]}, "guest_Voronoi_volume_A3": 11.7, "largest_move_of_the_host_A": 0.4, "guest_Bader_charge_e": -0.86, "segregation_energy_eV": -1.62}}, {"form": "interstitial, on the plane", "such_places_per_nm2": 0.85, "r²SCAN": {"nearest_site_of_the_clean_cell_A": 1.78, "guest_to_neighbours_A": {"Ti": [2.1], "Ta": [2.13, 2.15, 2.25], "Si": [2.27]}, "guest_Voronoi_volume_A3": 12.0, "largest_move_of_the_host_A": 0.53, "guest_Bader_charge_e": -0.87, "segregation_energy_eV": -1.54}}, {"form": "interstitial, 2.4 Å from the plane", "such_places_per_nm2": 0.85, "r²SCAN": {"nearest_site_of_the_clean_cell_A": 1.18, "guest_to_neighbours_A": {"Si": [1.68], "Ti": [2.09]}, "guest_Voronoi_volume_A3": 12.5, "largest_move_of_the_host_A": 0.51, "guest_Bader_charge_e": -0.98, "segregation_energy_eV": -1.32}}], "lowest_form": {"segregation_energy_eV": {"r²SCAN": -1.92, "PBEsol": -1.87, "RPBE": -1.88}, "agreement": "The methods agree on the sign. In r²SCAN, PBEsol and RPBE the interface binds the guest. They span 0.05 eV, or 3% of the largest."}, "structure": {"about": "The lowest form at the interface, relaxed in r²SCAN, in Å, from the guest outwards. The interface is normal to z.", "cell": [[7.115, 4.132, 0.0], [-7.2, 12.397, 0.0], [-0.696, -0.147, 22.299]], "atoms": "F 0.00 0.00 0.00; Ti -0.58 -1.94 0.07; Ti 0.75 0.19 -1.95; Ta -0.23 0.55 2.24; Si 2.38 -0.44 0.45; Si -0.11 2.53 0.28; Si -2.60 -0.11 -0.07; Si -1.80 -1.23 -2.07; Si -1.63 1.65 -2.01; Si 0.77 -2.51 -2.04; Ta 1.29 -1.90 2.43; Ti 2.48 2.37 0.08; Si 0.85 2.92 -1.94; Ti -2.75 2.45 0.13; Si 1.73 -3.25 0.23; Si 3.01 -1.19 -1.93; Ta 2.61 1.13 2.56; Ta -1.64 -2.36 2.62; Ta -3.10 0.04 2.41; Si 3.08 1.61 -2.19; Ta -1.65 2.93 2.66; Si 0.69 -1.16 -4.14; Ti -1.65 0.25 -4.13; Ta 1.19 3.56 2.43; Si 0.76 1.61 -4.10; Si -2.47 -3.71 0.63; Ti -4.06 0.29 -2.07; Si -0.36 -4.65 -0.26; Si -1.03 4.55 0.79; Ti -1.74 -3.88 -2.09; Ti 4.35 -2.11 0.09; Ta -0.87 -0.89 4.78; Ta 4.09 -1.30 2.62; Ti -1.51 4.38 -1.97; Si -4.97 0.89 0.38; Ta 1.94 -0.39 4.78; Si -1.60 -2.50 -4.24; Ta 0.50 2.05 4.77; Ti 3.11 0.20 -4.20; Si -1.68 3.00 -4.11; Ti 3.13 -3.88 -1.97; Si -4.02 3.00 -2.04; Ta -0.23 -4.96 2.25; Ta -2.39 1.51 4.85; Ta 2.68 -4.38 2.45; Ta -4.56 2.45 2.47; Si 3.16 -2.48 -4.14; Ti 0.73 -3.87 -4.22; Si 0.78 -5.30 -2.17; Ta 0.52 -3.43 4.72; Si -3.07 5.11 -0.24; Si -3.98 1.67 -4.18; Si 3.08 2.99 -4.22; Ti 0.74 4.38 -4.07; Si 0.83 5.83 -1.91; Ti 1.96 -5.91 0.03; Ta -3.76 -1.46 4.79; Si -0.42 -0.43 -6.25; Si -5.03 3.79 0.27; Si 5.56 -2.49 -2.05; Si 4.31 -4.76 0.31; Ta 3.35 -2.93 4.80; Ta -0.26 6.03 2.74; Ta -2.30 -3.97 4.80; Si 1.87 0.93 -6.31; Ti -0.46 2.33 -6.22; Ta -0.98 4.52 4.89; Ta -3.11 5.52 2.30; Ti -0.33 6.82 0.15; Ti 1.93 -1.81 -6.30; Si -2.87 0.90 -6.27; Si 5.44 -1.16 -4.19; Si -0.32 -7.09 0.32; Ta -0.18 0.56 7.09; Si -0.48 -3.21 -6.36; Ta 5.51 -3.84 2.43; Ta -5.21 0.97 4.83; Ti -2.83 -1.82 -6.35; Si -1.62 5.79 -4.09; Ti -4.05 4.40 -4.18; Ta -3.81 4.01 4.79; Si 3.09 -5.19 -4.21; Ta 1.25 -1.93 7.09; Si -4.05 5.86 -2.18; Si 1.93 3.72 -6.31; Ta -1.56 -2.41 7.03; Si -1.68 7.16 -1.97; Ta 2.65 1.12 7.06; Si 4.34 -0.39 -6.34; Ta -3.03 0.06 7.11; Si -2.79 3.73 -6.23; Ta 1.93 -5.92 4.76; Ti 5.51 -3.89 -4.15; Si 0.80 -6.66 -4.22; Ta -1.66 3.02 7.16; Ta 1.22 -7.46 2.49; Si -0.49 5.06 -6.19; Ti -6.39 4.42 -1.98; Ta 1.22 3.58 7.09; Si 1.98 -4.54 -6.34; Ta -0.89 -6.47 4.74; Si 4.29 -3.16 -6.25; Si 0.67 7.12 -4.12; Ta 4.06 -1.44 7.04; Si -0.45 0.94 -8.31; Ti -5.21 2.34 -6.30; Ta -0.18 -4.97 7.04; Ti -0.47 -1.77 -8.44; Ta 4.77 -5.40 4.78; Ti -0.42 -5.92 -6.33; Si 1.98 -0.43 -8.45; Ta 2.64 -4.43 7.06; Ta -4.49 2.51 7.11; Si -2.82 -0.41 -8.46; Ta -6.67 3.48 4.85; Ti 1.90 2.32 -8.50; Ti -2.93 2.36 -8.31; Si -0.45 3.73 -8.34; Si 1.88 -3.16 -8.47; Ta -0.28 6.05 7.12; Ti -2.83 6.46 -6.23; Ta -0.85 -1.04 9.39; Ta -3.11 5.51 7.14; Si 4.24 0.93 -8.54; Ta 0.65 2.06 9.40; Ti 4.33 -1.82 -8.44; Si -0.38 -4.53 -8.54; Ta 1.99 -0.32 9.46; Si -5.25 5.09 -6.34; Ta 5.48 -3.91 7.10; Ta -2.26 1.55 9.60; Si 1.83 5.06 -8.46; Si -0.44 7.88 -6.25; Ta 0.49 -3.54 9.45; Ta -2.32 -4.00 9.01; Si -2.89 5.07 -8.36; Ta -3.70 -1.48 9.42; Ta 1.22 -7.43 7.06; Ta 3.33 -2.84 9.39; Si 4.32 -4.53 -8.31; Si -1.68 1.63 -10.21; Ta -0.87 4.45 9.47; Ti -0.40 6.45 -8.30; Ti 1.97 -5.91 -8.52; Ti 0.70 0.38 -10.53; Si -5.16 3.75 -8.48; Ta -5.14 1.04 9.34; Si -1.64 -1.01 -10.67; Si 0.70 -2.31 -10.60; Ta -3.86 4.08 9.47; Si 0.42 3.03 -10.65; Si 3.18 -1.26 -10.60; Si 6.69 -3.19 -8.45; Ta 1.82 -5.92 9.38; Ti -4.10 0.13 -10.56; Si 3.09 1.56 -10.79; Ti -1.66 4.41 -10.44; Ti -1.62 -3.85 -10.67; Ta -0.95 -6.52 9.42; Ti 3.18 -3.95 -10.53; Si -3.95 2.79 -10.80; Ta -6.71 3.36 9.34; Si 0.78 -5.13 -10.80; Ta 4.72 -5.43 9.60; Si 5.51 -2.56 -10.67; Si 0.61 6.04 -10.80; Si -1.64 7.20 -10.21; Si -3.74 5.81 -10.67; Ti 0.85 -7.83 -10.56"}, "notes_on_the_results": {"doubts": ["A form that counts at the interface moves three or more of the host's atoms by over 0.6 Å in this narrow cell, so its energy may depend on the coverage. "]}, "run_times": ["relaxations with the learned potential PET-MAD, which propose the guest's sites, 2 runs (96 to 168 atoms): 245 to 489 s each on 16 vCPUs (AMD EPYC).", "r²SCAN relaxation, 18 runs (96 to 169 atoms): 132 to 2,859 s each on 8 vCPUs (AMD EPYC, Intel Xeon).", "r²SCAN single point, with a search for lower electronic states, in the DFT code, 3 runs (96 to 97 atoms): 451 to 560 s each on 8 vCPUs (AMD EPYC).", "PBEsol stresses of the perfect crystal, for its lattice, in the DFT code (6 atoms): 76 s on 16 vCPUs (AMD EPYC).", "PBEsol single point, with a search for lower electronic states, in the DFT code, 2 runs (96 to 97 atoms): 316 to 319 s each on 8 vCPUs (AMD EPYC).", "RPBE stresses of the perfect crystal, for its lattice, in the DFT code (6 atoms): 59 s on 16 vCPUs (AMD EPYC).", "RPBE single point, with a search for lower electronic states, in the DFT code, 2 runs (96 to 97 atoms): 223 to 255 s each on 8 vCPUs (AMD EPYC).", "r²SCAN relaxation, in which at least one calculation stopped for want of memory, 9 runs: 650 to 2,921 s each on 8 vCPUs (AMD EPYC, Intel Xeon).", "r²SCAN relaxation, 4 runs (169 atoms): 418 to 1,768 s each on 16 vCPUs (AMD EPYC, Intel Xeon).", "r²SCAN relaxation, 5 runs (168 to 169 atoms): 18 to 23 s each on one H100.", "r²SCAN single point, with a search for lower electronic states, in the DFT code (168 atoms): 2,654 s on 16 vCPUs (Intel Xeon).", "r²SCAN single point, with a search for lower electronic states, in the DFT code, 6 runs (169 atoms): 65 to 73 s each on one H100.", "PBEsol single point, with a search for lower electronic states, in the DFT code, 2 runs (168 to 169 atoms): 28 s each on one H100.", "RPBE single point, with a search for lower electronic states, in the DFT code, 2 runs (168 to 169 atoms): 29 to 33 s each on one H100."]}